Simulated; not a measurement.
{"title": "A matched pair for the selective deposition of HfO₂: HfCl₄, with SiMe₃(NMe₂) as the inhibitor, on Ta(110) and on SiO₂", "precursor": "HfCl₄ [hafnium tetrachloride]", "inhibitor": "SiMe₃(NMe₂) [(dimethylamino)trimethylsilane]", "co-reactant": "H₂O [water]", "series": ["Selective deposition: HfCl₄ [hafnium tetrachloride], after SiMe₃(NMe₂) [(dimethylamino)trimethylsilane], on two surfaces. The first is each member in turn, and the second is amorphous SiO₂ with 4.1 OH per nm²"], "method": "Plane-wave PAW DFT, on periodic slabs. Learned potentials quenched any glass and proposed the poses and paths, and r²SCAN+rVV10 refined the lowest, so it gives the structures, bond lengths and charges. The other functionals' energies are single points on those structures, with hybrids only where the slab has a gap. A lower pose or path may exist, and only a few sorts of first reaction were searched. On a layer those were up to three sorts at what is left of the surface, and one attack on the inhibitor.", "known_errors": "Such calculations failed our test of whether they predict a measured selectivity. A kinetic rule, which we fixed beforehand, turned their energies into a call of growth on one surface, on the other, or with no selectivity. It was right for 22 of 50 published cases (44%), where always saying “no selectivity” is right for 25. Of the 25 selective cases it got 6 and had 3 backwards, and it called 9 of the other 25 selective. Where all the functionals agreed it was right for 19 of 38. On 24 further cases it got 11, as does that same guess. This tests the slabs, the energies and that rule together, and says nothing of any one energy's accuracy. The simpler comparisons of rates that are given here weren't tested themselves, and neither they nor the methods' agreement should be read as a forecast of whether or where a film grows. Each surface is one small, ideal patch, which is taken to stay as it is. A rate is that of the most reactive site that was found, however scarce, so a face with few such sites can seem as reactive as one with many. Steps, grain boundaries, dirt, later reactions, the precursor's decomposition in the gas and the growth of nuclei are left out, so a ratio of first steps' rates isn't a film's selectivity. This method's transition states missed our check against measurements: r²SCAN+rVV10 put 18 of 19, mostly of small molecules on silicon and metals, lower against the gas than experiments do, and was off by 0.38 eV on average (76% of their mean size, or 3.7 decades in a rate at 250 °C), and rev-vdW-DF2 by 0.30 eV (59%). A second check judged r²SCAN+rVV10's mean errors by pass marks that we fixed beforehand. Its measurements are mostly of small molecules, and its desorptions mostly of weakly bound ones, near 200 K. The 55 free-energy barriers to desorption from metals were 22% off, mostly too high, which passes, but is no better than guessing one value for all (rev-vdW-DF2 was 30% off, mostly too low, and misses). Without Au and Ag r²SCAN+rVV10's error is 32%, which would miss. The 31 on bare oxides and graphite were 18% off, which passes (rev-vdW-DF2 was 29% off, and misses). The 20 prefactors of desorption were 1.5 decades off, mostly too high, which only just passes, but is no better than guessing one value for all. The 16 free-energy barriers to a first reaction on metals were 26% off, mostly too low, which misses (rev-vdW-DF2 was 26% off, mostly too low, and misses). The 14 free-energy barriers to a layer's decomposition on metals were 51% off, mostly too high, which misses, and is no better than guessing one value for all (rev-vdW-DF2 was 50% off, and misses). The worst was four times too high, in a perfect layer that left its fragments no free site, and 3 more layers gave no value. The 10 chances that a precursor reacts at a collision were 4.2 decades off, too high in 8, which misses, and is no better than guessing one value for all (rev-vdW-DF2 was 4.0 decades off, too high in 8, and misses). About half of those references are our estimates from the dose that saturates a face, whereas the calculation is for its best site. The 12 chances that H₂ or CH₄ reacts at a collision with a metal were 1.6 decades off, too high in 12, which passes (rev-vdW-DF2 was 1.0 decades off, too high in 10, and passes). The 43 full layers' densities were 27% off, which misses. On metals the outcome was right for 42 of 43 molecules that react on heating, and 18 of 27 that leave whole, which misses. Another 5 of its slowest cases hadn't ended. No rate was checked for a precursor of Mo, Ru or Hf, on a native oxide, or for any precursor on a layer. The SiO₂ slab isn't in its lowest form. The values here count from the slab as it was prepared, unless they say otherwise.", "definitions": "Energies are electronic ones, in eV, with no zero-point term. A binding energy, a top and a reaction energy count from the surface and the molecule apart, and are negative where they lie lower. A reaction's top is its highest saddle, or what stands in for one, and its products may lie higher still. Its barrier is that top above the whole molecule's bound state, as it's given. No barrier was searched between that state and the gas or a path's start, so the desorption barrier is taken as the binding's size. A reaction's values are those of the site where its path was followed, and its product may lie lower at another. A table of the fastest reaction's rates takes each method's own fastest at each temperature. But on a layer each reaction's way in from the gas was followed too, and gives the top where it's the harder step. A layer's loss counts from the intact layer, with any co-reactant apart. It's that of one of the better-held molecules, so a weaker one may go sooner, and the last ones later. A method that has no value for it is given r²SCAN+rVV10's in the fates. Those and the uptakes are a freshly dosed layer's, before any co-reactant. A star marks what is bound to the surface, and ·H a molecule or ligand that has taken up a hydrogen.", "rates": {"about": "Rates are by transition-state theory, from each named method's energies on r²SCAN+rVV10's structures, with a value for each temperature. The spread is the range of the methods' logarithms. rev-vdW-DF2 and optB88-vdW are close kin, so their agreement shows little. Gases are ideal, with their translation, rigid rotation, symmetry number and spin. Calculated vibrations are r²SCAN+rVV10's harmonic ones, of the whole molecule and of the surface's light atoms that it engages. A small imaginary one counts as real, and any under 50 cm⁻¹ is raised to that. Vibrations from the clean face are r²SCAN+rVV10's harmonic ones for the same sort of state without the inhibitor, so they leave out any entropy that crowding takes. Estimated vibrations come from a rule of ours, which turns a gas's rigid motions into soft vibrations and is fitted to calculated ones, so their prefactors are only typical ones. On 919 calculated states, most of them outside that fit, it misses the free energy's thermal part by 12% on average (about 13-fold in a rate at 280 °C), and by far more with bulky ligands, so it's shifted to match a like calculated state where there is one. Every site is taken to cover 0.2 nm², to match the calculated one, to ignore its neighbours and to trap each molecule that strikes it while it's empty. Desorption follows from that by detailed balance. “At once” marks a constant over kT/h, about 10¹³ s⁻¹, where this theory fails and no spread is given. A reaction's rate is how fast an unreacted site is converted for good, if that were its only reaction. A product can fall back until its by-product leaves, or until a further step uses it up, which is assumed to take a second. Only the time that a site spends unreacted is counted, unless a reaction's note says otherwise, so a rate can exceed that step's. A layer's group that leaves as a molecule counts as lost only once it's in the gas. An H atom that splits off an arriving molecule on a metal is assumed not to return. The rate includes the wait for a molecule, so it can't exceed the collisions, and methods that all reach that limit may still differ on the barrier. Tunnelling, other conformers and a weakly bound molecule's free gliding are left out, so the spread isn't the whole error. These are single steps on an ideal face, and not rates of growth.", "celsius": [150, 250, 350], "pressures_Pa": {"inhibitor": 100, "co-reactant": 100}}, "surfaces": {"Ta(110)": {"is": "bare Ta(110)", "work_function_eV": {"r²SCAN+rVV10": 4.98}}, "SiO₂": {"is": "amorphous SiO₂ with 4.1 OH per nm²", "note": "This is one patch of 1.5 nm² of one glass, whose sites differ from each other and from other patches'. It has strained small rings, and hollows about 5 Å deep.", "slab's_band_edges_from_the_vacuum_eV": {"r²SCAN+rVV10": {"highest_filled": -8.15, "lowest_empty": -1.93}, "HSE06-D3(BJ)": {"highest_filled": -9.09, "lowest_empty": -1.75}}}}, "precursor_on_the_clean_surfaces": {"Ta(110)": {"cell": "1.23 nm², 64 atoms before the gas, 3×3 k-points and 510 eV", "whole_molecule": {"held_by": "5 bonds between its Hf and the face's Ta and 6 bonds between its Cl and the face's Ta", "shortest_distances_Å": {"its Hf to the face's Ta": 2.58, "its Cl to the face's Ta": 2.56}, "its_most_stretched_bond": "Hf–Cl, by 13%", "bader_charge_of_the_bound_molecule_e": -1.26, "binding_energy_eV": {"r²SCAN+rVV10": -3.27, "rev-vdW-DF2": -2.74, "optB88-vdW": -2.74, "spread": "0.53 eV (16%)"}, "vibrations": "calculated"}, "fastest_reaction_by_r²SCAN+rVV10_at_250_C": {"equation": "HfCl₄ → HfCl₂* + Cl* + Cl*, in which further bonds part too", "doubts": ["Some of these results are doubtful; see the notes after them."], "sort": "scission of its Hf–Cl bond", "lengths_at_its_top_Å": {"Hf–Cl, parting": 3.87}, "bader_charge_of_the_gas's_atoms_at_its_end_e": -1.67, "reaction_energy_eV": {"r²SCAN+rVV10": -3.8, "rev-vdW-DF2": -3.05, "optB88-vdW": -2.93, "spread": "0.87 eV (23%)"}, "vibrations": "calculated", "notes_on_the_results": {"doubts": ["One of its bonds parts where no saddle was located, so its saddle is that of another stage.", "Bonds other than its own changed too, and the energies include that.", "Its reaction energy is that of a lower form of the product, to which no way was calculated."]}}}, "SiO₂": {"cell": "1.45 nm², 101 atoms before the gas, 1×1 k-points and 540 eV", "whole_molecule": {"held_by": "2 bonds between its Hf and the face's O and 2 hydrogen bonds between its Cl and the face's H", "shortest_distances_Å": {"its Hf to the face's O": 2.32, "its Cl to the face's H": 2.36}, "its_most_stretched_bond": "Hf–Cl, by 6%", "bader_charge_of_the_bound_molecule_e": -0.04, "binding_energy_eV": {"r²SCAN+rVV10": -1.32, "rev-vdW-DF2": -1.03, "optB88-vdW": -1.28, "HSE06-D3(BJ)": -1.36, "ωB97M-V": -1.44, "spread": "0.41 eV (31%)"}, "vibrations": "calculated", "desorption": {"log10_prefactor_per_second_at_250_C": 17.4, "log10_rate_constant_per_second": {"r²SCAN+rVV10": [3.0, 5.7, 7.6], "rev-vdW-DF2": [6.4, 8.5, 9.9], "optB88-vdW": [3.5, 6.2, 8.0], "HSE06-D3(BJ)": [2.5, 5.4, 7.3], "ωB97M-V": [1.6, 4.6, 6.7], "spread": [4.8, 3.9, 3.2]}}}, "fastest_reaction_by_r²SCAN+rVV10_at_250_C": {"equation": "O–H* + HfCl₄ → O–HfCl₃* + HCl", "sort": "exchange of its Cl with the face's O–H", "lengths_at_its_top_Å": {"O–H, parting": 1.39, "H–Cl, forming": 1.43, "Hf–O, forming": 2.1}, "reaction_energy_with_the_by_product_in_the_gas_eV": {"r²SCAN+rVV10": -0.56, "rev-vdW-DF2": -0.43, "optB88-vdW": -0.59, "HSE06-D3(BJ)": -0.66, "ωB97M-V": -0.67, "spread": "0.24 eV (43%)"}, "desorption_barrier_of_the_by_product_eV": {"r²SCAN+rVV10": 0.5, "rev-vdW-DF2": 0.4, "optB88-vdW": 0.49, "HSE06-D3(BJ)": 0.43, "ωB97M-V": 0.49, "spread": "0.10 eV (20%)"}, "vibrations": "calculated", "log10_prefactor_per_second_at_250_C": 12.5}}}, "inhibitor_on_the_clean_surfaces": {"Ta(110)": {"cell": "1.23 nm², 64 atoms before the gas, 3×3 k-points and 510 eV", "whole_molecule": {"held_by": "1 bond between its N and the face's Ta", "shortest_distances_Å": {"its N to the face's Ta": 2.39}, "its_most_stretched_bond": "Si–N, by 6%", "bader_charge_of_the_bound_molecule_e": -0.13, "binding_energy_eV": {"r²SCAN+rVV10": -1.22, "rev-vdW-DF2": -0.94, "optB88-vdW": -1.03, "spread": "0.28 eV (23%)"}, "vibrations": "calculated", "desorption": {"log10_prefactor_per_second_at_250_C": 18.4, "log10_rate_constant_per_second": {"r²SCAN+rVV10": [4.7, 7.3, 9.1], "rev-vdW-DF2": [9.9, 11.3], "optB88-vdW": [9.1, 10.5]}}}, "fastest_reaction_by_r²SCAN+rVV10_at_250_C": {"equation": "SiMe₃(NMe₂) → C₅H₁₄NSi* + H*, by C–H scission", "doubts": ["Some of these results are doubtful; see the notes after them."], "sort": "scission of one of its C–H bonds", "lengths_at_its_top_Å": {"C–H, parting": 1.33}, "bader_charge_of_the_gas's_atoms_at_its_end_e": -1.38, "reaction_energy_eV": {"r²SCAN+rVV10": -2.93, "rev-vdW-DF2": -2.35, "optB88-vdW": -2.31, "spread": "0.62 eV (21%)"}, "vibrations": "calculated", "log10_prefactor_per_second_at_250_C": 11.5, "notes_on_the_results": {"doubts": ["Its reaction energy is that of a lower form of the product, to which no way was calculated."]}}, "other_reactions": [{"equation": "SiMe₃(NMe₂) → SiMe₃* + NMe₂*", "doubts": ["Some of these results are doubtful; see the notes after them."], "r²SCAN+rVV10": {"reaction_energy_eV": -2.4}, "notes_on_the_results": {"doubts": ["Its saddle is DFT's version of a proposed path's top, and wasn't joined to the reactants and the product, so a higher one may lie on the way.", "On its path the molecule comes near its periodic image, so the values include that contact."]}}]}, "SiO₂": {"cell": "1.45 nm², 101 atoms before the gas, 1×1 k-points and 540 eV", "whole_molecule": {"held_by": "1 hydrogen bond between its N and the face's H", "shortest_distances_Å": {"its N to the face's H": 1.61}, "its_most_stretched_bond": "Si–N, by 3%", "bader_charge_of_the_bound_molecule_e": 0.12, "binding_energy_eV": {"r²SCAN+rVV10": -1.08, "rev-vdW-DF2": -1.06, "optB88-vdW": -1.3, "HSE06-D3(BJ)": -1.18, "ωB97M-V": -1.06, "spread": "0.24 eV (22%)"}, "vibrations": "calculated", "desorption": {"log10_prefactor_per_second_at_250_C": 18.4, "log10_rate_constant_per_second": {"r²SCAN+rVV10": [6.5, 8.8, 10.3], "rev-vdW-DF2": [9.0, 10.5], "optB88-vdW": [4.0, 6.7, 8.6], "HSE06-D3(BJ)": [5.4, 9.6], "ωB97M-V": [6.9, 9.1, 10.6]}}}, "fastest_reaction_by_r²SCAN+rVV10_at_250_C": {"equation": "O–H* + SiMe₃(NMe₂) → O–SiMe₃* + HNMe₂", "doubts": ["Some of these results are doubtful; see the notes after them."], "sort": "exchange of its NMe₂ with the face's O–H", "lengths_at_its_top_Å": {"O–H, parting": 2.16, "H–N, forming": 1.02, "Si–O, forming": 1.93}, "reaction_energy_with_the_by_product_in_the_gas_eV": {"r²SCAN+rVV10": -0.99, "rev-vdW-DF2": -0.92, "optB88-vdW": -1.02, "HSE06-D3(BJ)": -1.01, "ωB97M-V": -1.0, "spread": "0.10 eV (10%)"}, "desorption_barrier_of_the_by_product_eV": {"r²SCAN+rVV10": 0.51, "rev-vdW-DF2": 0.47, "optB88-vdW": 0.66, "HSE06-D3(BJ)": 0.54, "ωB97M-V": 0.54, "spread": "0.19 eV (37%)"}, "vibrations": "calculated", "log10_prefactor_per_second_at_250_C": 12.1, "notes_on_the_results": {"doubts": ["An approximate top stands in for its transition state, so its rate is rough.", "Its top is a saddle that a separate search of ours found, and wasn't converged again here."]}}}}, "inhibitor_layers": {"Ta(110)": {"form": "a layer of SiC₅H₁₄N from SiMe₃(NMe₂), held by C–Ta and N–Ta bonds (SiMe₃(NMe₂) → SiC₅H₁₄N* + ½ H₂)", "doubts": ["Some of these results are doubtful; see the notes after them."], "molecules_in_the_cell": 2, "molecules_per_nm2": 1.6, "height_Å": 5.4, "bonds_to_the_face": {"C–Ta": {"for_each_molecule": 3.0, "mean_Å": 2.42}, "N–Ta": {"for_each_molecule": 1.0, "mean_Å": 2.44}}, "share_of_the_face_hidden_from_above": 0.69, "widest_opening_from_above_Å": 3.3, "widest_opening_with_one_missing_Å": 6.7, "energy_of_adding_the_first_eV": {"r²SCAN+rVV10": -1.9, "rev-vdW-DF2": -1.44, "optB88-vdW": -1.39, "spread": "0.51 eV (27%)"}, "loss_by_heat": {"equation": "C₅H₁₄NSi* → CH₂* + C₄H₁₂NSi*", "doubts": ["Only the scission of one of each molecule's Si–C bonds was searched. Its other bonds may part far sooner.", "Some of these results are doubtful; see the notes after them."], "reaction_energy_eV": {"r²SCAN+rVV10": -0.89, "rev-vdW-DF2": -0.81, "optB88-vdW": -0.77, "spread": "0.12 eV (13%)"}, "vibrations": "estimated", "log10_rate_of_crossing_its_top_per_molecule_per_second": {"r²SCAN+rVV10": [7.1, 8.3, 9.2], "rev-vdW-DF2": [8.7, 9.6, 10.2], "optB88-vdW": [9.3, 10.1, 10.6], "spread": [2.2, 1.8, 1.4]}, "notes_on_the_results": {"doubts": ["Its top has no imaginary vibration among the atoms that were moved, so it's very flat, or needs more of the face to move.", "In C₅H₁₄NSi* → CH₂* + C₄H₁₂NSi* nothing was followed to the gas. Its products lie where the path ended, which may be far above their lowest places. So the molecule may decompose nearly as fast as it crosses that top."]}}, "notes_on_the_results": {"doubts": ["The program warned of the cell with 3 molecules (density in vacuum)."]}}, "SiO₂": {"form": "a layer of SiC₃H₉ from SiMe₃(NMe₂), held by Si–O bonds, in place of some of the face's H (SiMe₃(NMe₂) + H* → SiC₃H₉* + C₂H₇N)", "molecules_in_the_cell": 4, "molecules_per_nm2": 2.8, "height_Å": 3.1, "bonds_to_the_face": {"Si–O": {"for_each_molecule": 1.0, "mean_Å": 1.67}}, "share_of_the_face_hidden_from_above": 0.79, "widest_opening_from_above_Å": 3.2, "widest_opening_with_one_missing_Å": 5.1, "face's_protons_left_in_the_cell": {"O–H": 2}, "energy_of_adding_the_first_eV": {"r²SCAN+rVV10": -1.06, "rev-vdW-DF2": -0.97, "optB88-vdW": -1.11, "HSE06-D3(BJ)": -1.12, "ωB97M-V": -1.06, "spread": "0.15 eV (14%)"}, "loss_by_heat": {"equation": "C₃H₉OSi* + H* → C₃H₁₀OSi", "doubts": ["Some of these results are doubtful; see the notes after them."], "reaction_energy_with_the_by_product_in_the_gas_eV": {"r²SCAN+rVV10": 2.16, "rev-vdW-DF2": 1.95, "optB88-vdW": 2.21, "HSE06-D3(BJ)": 2.31, "ωB97M-V": 2.17, "spread": "0.36 eV (17%)"}, "vibrations": "calculated and estimated", "log10_rate_per_molecule_per_second": {"r²SCAN+rVV10": [-5.6, -1.4, 1.1], "rev-vdW-DF2": [-3.7, -0.4, 1.9], "optB88-vdW": [-6.0, -1.5, 1.2], "HSE06-D3(BJ)": [-7.2, -2.5, 0.2], "ωB97M-V": [-5.7, -1.7, 0.8], "spread": [3.5, 2.1, 1.7]}, "notes_on_the_results": {"doubts": ["Its top has no imaginary vibration among the atoms that were moved, so it's very flat, or needs more of the face to move.", "A path with a saddle 0.28 eV lower was passed over, for its poorer product or its other stages.", "The step C₃H₉OSi* + H* → C₃H₁₀OSi uses up a cell's 2 remaining acidic H, so by itself it can take at most 2 of its 4 molecules, and only thins the layer.", "The layer is crowded, in that its weakest molecule gains 0.4 eV less than a lone one in r²SCAN+rVV10. Any one molecule's loss can relieve that, so a fast loss may only thin the layer."]}}, "loss_by_H₂O": {"equation": "C₃H₉Si* + H₂O → C₃H₁₀OSi + H*", "doubts": ["Some of these results are doubtful; see the notes after them."], "reaction_energy_with_the_by_product_in_the_gas_eV": {"rev-vdW-DF2": 0.29, "optB88-vdW": 0.51, "HSE06-D3(BJ)": 0.46, "ωB97M-V": 0.45}, "vibrations": "calculated", "log10_rate_per_molecule_per_second": {"rev-vdW-DF2": [-12.5, -9.8], "HSE06-D3(BJ)": [-14.0, -11.0, -9.0], "ωB97M-V": [-13.4, -10.5, -8.6]}, "notes_on_the_results": {"doubts": ["The layer is crowded, in that its weakest molecule gains 0.4 eV less than a lone one in r²SCAN+rVV10. Any one molecule's loss can relieve that, so a fast loss may only thin the layer."]}}}}, "precursor_on_a_full_layer": {"Ta(110)": {"note": "These take the layer as given, though r²SCAN+rVV10 doesn't show it to stay at 150 or 250 or 350 °C.", "cell": "1.23 nm², with 106 atoms in the slab and its layer, 3×3 k-points and a cutoff of 510 eV", "whole_molecule": {"held_by": "no bond or hydrogen bond, going by distances", "shortest_distances_Å": {"its Cl to the face's Ta": 3.59}, "height_of_its_Hf_above_the_undisturbed_layer's_highest_heavy_atom_Å": 1.1, "bader_charge_of_the_bound_molecule_e": -0.1, "binding_energy_eV": {"r²SCAN+rVV10": -0.55, "rev-vdW-DF2": -0.5, "optB88-vdW": -0.71, "spread": "0.21 eV (38%)"}, "vibrations": "estimated", "desorption": {"log10_prefactor_per_second_at_250_C": 16.5, "log10_rate_constant_per_second": {"r²SCAN+rVV10": [11.3, 12.3, 13.0], "rev-vdW-DF2": [11.9, 12.8, "at once"], "optB88-vdW": [9.3, 10.7, 11.6], "spread": [2.6, 2.1, null]}}}, "other_reactions": [{"equation": "[C₅H₁₄NSi]* + HfCl₄ → Cl* + [C₅H₁₄NSi]HfCl₃*, where the inhibitor's group is in square brackets", "r²SCAN+rVV10": {"reaction_energy_eV": -0.47}, "notes_on_the_results": {"doubts": ["At 250 °C its product mostly falls back."]}}], "notes_on_the_results": {"doubts": ["The whole precursor binds more strongly once it has entered between the inhibitors, which is listed as a reaction."]}}, "SiO₂": {"note": "These take the layer as given, though r²SCAN+rVV10 doesn't show it to stay at 350 °C.", "cell": "1.45 nm², with 149 atoms in the slab and its layer, 1×1 k-points and a cutoff of 540 eV", "whole_molecule": {"held_by": "no bond or hydrogen bond, going by distances", "shortest_distances_Å": {"its Hf to an inhibitor's C": 2.93}, "height_of_its_Hf_above_the_undisturbed_layer's_highest_heavy_atom_Å": 0.3, "bader_charge_of_the_bound_molecule_e": -0.02, "binding_energy_eV": {"r²SCAN+rVV10": -0.53, "rev-vdW-DF2": -0.39, "optB88-vdW": -0.66, "HSE06-D3(BJ)": -0.67, "ωB97M-V": -0.62, "spread": "0.28 eV (53%)"}, "vibrations": "estimated", "desorption": {"log10_prefactor_per_second_at_250_C": 16.5, "log10_rate_constant_per_second": {"r²SCAN+rVV10": [11.5, 12.5, 13.1], "rev-vdW-DF2": ["at once", "at once", "at once"], "optB88-vdW": [11.3, 12.1], "HSE06-D3(BJ)": [9.8, 11.1, 12.0], "ωB97M-V": [10.4, 11.6, 12.4]}}}, "fastest_reaction_by_r²SCAN+rVV10_at_250_C": {"equation": "O–H* + HfCl₄ → O–HfCl₃* + HCl", "doubts": ["Some of these results are doubtful; see the notes after them."], "sort": "exchange of its Cl with the face's O–H", "lengths_at_its_top_Å": {"O–H, parting": 1.55, "H–Cl, forming": 1.36, "Hf–O, forming": 2.05}, "vibrations": "calculated and from the clean face and estimated", "log10_prefactor_per_second_at_250_C": 11.6, "notes_on_the_results": {"doubts": ["Its product is a lower form that another search met, perhaps at another place, and no path to that form was searched."]}}, "other_reactions": [{"equation": "O–[C₃H₉Si]* + HfCl₄ → O–HfCl₃* + [C₃H₉Si]Cl, where the inhibitor's group is in square brackets", "doubts": ["Some of these results are doubtful; see the notes after them."], "notes_on_the_results": {"doubts": ["Its saddle wasn't followed down to the reactants and the products.", "Its product is a lower form that another search met, perhaps at another place, and no path to that form was searched."]}}]}}, "precursor_on_a_layer_with_one_molecule_missing": {"Ta(110)": {"note": "These take the layer as given, though r²SCAN+rVV10 doesn't show it to stay at 150 or 250 or 350 °C.", "cell": "1.23 nm², with 85 atoms in the slab and its layer, 3×3 k-points and a cutoff of 510 eV", "not_searched": ["No further reaction was searched, since in the learned potential the precursor reacts freely with the face itself."], "whole_molecule": {"held_by": "bonding of its Hf to the face's Ta and bonding of its Cl to the face's Ta", "shortest_distances_Å": {"its Cl to the face's Ta": 2.57, "its Hf to the face's Ta": 2.61}, "height_of_its_Hf_above_the_undisturbed_layer's_highest_heavy_atom_Å": -1.9, "bader_charge_of_the_bound_molecule_e": -1.31, "binding_energy_eV": {"r²SCAN+rVV10": -3.07, "rev-vdW-DF2": -2.61, "optB88-vdW": -2.7, "spread": "0.46 eV (15%)"}, "vibrations": "estimated", "desorption": {"log10_prefactor_per_second_at_250_C": 17.9, "log10_rate_constant_per_second": {"r²SCAN+rVV10": [-17.9, -11.0, -6.4], "rev-vdW-DF2": [-12.4, -6.6, -2.7], "optB88-vdW": [-13.5, -7.5, -3.4], "spread": [5.5, 4.4, 3.7]}}}, "fastest_reaction_by_r²SCAN+rVV10_at_250_C": {"equation": "HfCl₄ → HfCl₃* + Cl*", "doubts": ["Some of these results are doubtful; see the notes after them."], "sort": "scission of its Hf–Cl bond", "lengths_at_its_top_Å": {"Hf–Cl, parting": 2.61}, "reaction_energy_eV": {"r²SCAN+rVV10": -2.98, "rev-vdW-DF2": -2.5, "optB88-vdW": -2.51, "spread": "0.48 eV (16%)"}, "vibrations": "from the clean face and estimated", "log10_prefactor_per_second_at_250_C": 13.1, "notes_on_the_results": {"doubts": ["By r²SCAN+rVV10 at 250 °C its product mostly falls back, so its rate rests on the assumed further step, and would be higher if that is quicker, as when its parts move apart on the metal or one of them desorbs."]}}}, "SiO₂": {"note": "These take the layer as given, though r²SCAN+rVV10 doesn't show it to stay at 350 °C.", "cell": "1.45 nm², with 137 atoms in the slab and its layer, 1×1 k-points and a cutoff of 540 eV", "whole_molecule": {"held_by": "bonding of its Hf to the face's O", "shortest_distances_Å": {"its Hf to the face's O": 2.35}, "height_of_its_Hf_above_the_undisturbed_layer's_highest_heavy_atom_Å": -0.4, "bader_charge_of_the_bound_molecule_e": -0.06, "binding_energy_eV": {"r²SCAN+rVV10": -0.91, "rev-vdW-DF2": -0.67, "optB88-vdW": -0.95, "HSE06-D3(BJ)": -0.96, "ωB97M-V": -1.04, "spread": "0.37 eV (41%)"}, "vibrations": "estimated", "desorption": {"log10_prefactor_per_second_at_250_C": 17.4, "log10_rate_constant_per_second": {"r²SCAN+rVV10": [6.4, 8.5, 9.9], "rev-vdW-DF2": [9.2, 10.8, 11.9], "optB88-vdW": [5.9, 8.1, 9.6], "HSE06-D3(BJ)": [5.8, 8.0], "ωB97M-V": [4.8, 7.2, 8.8]}}}, "fastest_reaction_by_r²SCAN+rVV10_at_250_C": {"equation": "O–H* + HfCl₄ → O–HfCl₃* + HCl", "sort": "exchange of its Cl with the face's O–H", "lengths_at_its_top_Å": {"O–H, parting": 1.37, "H–Cl, forming": 1.45, "Hf–O, forming": 2.12}, "desorption_barrier_of_the_by_product_eV": {"r²SCAN+rVV10": 0.49, "rev-vdW-DF2": 0.39, "optB88-vdW": 0.46, "HSE06-D3(BJ)": 0.42, "ωB97M-V": 0.45, "spread": "0.10 eV (20%)"}, "vibrations": "calculated and from the clean face and estimated", "log10_prefactor_per_second_at_250_C": 13.1}, "other_reactions": [{"equation": "O–[C₃H₉Si]* + HfCl₄ → O–HfCl₃* + [C₃H₉Si]Cl, where the inhibitor's group is in square brackets"}]}}, "comparison": {"about": "These are calculated steps on ideal slabs, and no forecast of whether or where a film grows, even where the methods agree. A rule that we built on such steps called 22 of 50 published cases of selective deposition rightly (44%), where always saying “no selectivity” gets 25. What follows comes from the same states as the rates above. The precursor's uptake is how often an empty site gains it for at least a second. Where the bound molecule stays that long, every collision is assumed to count, less any that a calculated saddle before that state turns back. Otherwise it's the collisions times the chance of its likeliest reaction that leaves its central atom there. It has a range where a product can fall back or carry that atom off, or where the whole molecule, if it ignored its neighbours, would fill most sites but leaves within a second, as the further step that uses that state up takes a second or no time. Where r²SCAN+rVV10 has a by-product leave within that second, its calculated exit is the further step, and gives no range. By our own criterion the inhibitor stays where a lone molecule takes the layer's form within 100 s at 100 Pa, and then can't return to the gas within a second. A form that loses an H to a metal, or an acidic one to a bare metallic nitride's N or a metal's adsorbed O (whose hop to the metal is assumed), stays instead unless it's over 0.2 eV uphill in free energy, with that H adsorbed or gone as H₂ at 0.1 Pa, and always where we lack the H's energy. The layer is then taken to be complete, unless heat removes one of its molecules, or takes one over the top of a scission on a metal (other than a β hydrogen's), within a second, which may only thin it, and the precursor then has no rate. Nor has it where a form that wouldn't last crosses such a top, or loses one of two fragments other than H, sooner than it returns to the gas. Otherwise, where no form stays the surface is taken to be clean, though a few molecules may still break there, and where only another form does, whose layer wasn't calculated, the precursor has no rate. A layer is full by our own cut-off on what a further molecule gains, and a missing molecule's site is as it was before the inhibitor came. Further bonds, cross-links and reactions of a molecule's leftover ligands are left out, and only a few sorts of loss were searched. A form that has given off a by-product is assumed not to return, though on a hydroxylated oxide it might, by taking a neighbouring OH's proton.", "the_inhibitor's_fate": {"Ta(110)": {"note": "These leave out a possible way of decomposing, which wasn't searched.", "r²SCAN+rVV10": ["thins or decomposes", "thins or decomposes", "thins or decomposes"], "rev-vdW-DF2": ["thins or decomposes", "thins or decomposes", "thins or decomposes"], "optB88-vdW": ["thins or decomposes", "thins or decomposes", "thins or decomposes"]}, "SiO₂": {"r²SCAN+rVV10": ["stays", "stays", "is thinned by heat"], "rev-vdW-DF2": ["stays", "stays", "is thinned by heat"], "optB88-vdW": ["stays", "stays", "is thinned by heat"], "HSE06-D3(BJ)": ["stays", "stays", "is thinned by heat"], "ωB97M-V": ["stays", "stays", "is thinned by heat"]}}, "log10_of_the_precursor's_uptake_on_Ta(110)_over_that_on_SiO₂": {"without the inhibitor": {"r²SCAN+rVV10": [0.0, 0.0, 0.0], "rev-vdW-DF2": [0.1, 0.4, 1.0], "optB88-vdW": [0.0, 0.0, 0.1], "spread": [0.1, 0.4, 1.0]}}, "at_250_C": {"the inhibitor": "By r²SCAN+rVV10, on Ta(110) the inhibitor thins or decomposes, and on SiO₂ it stays. On Ta(110) heat breaks up a better-held molecule of the layer in very roughly 10^-8 s (C₅H₁₄NSi* → CH₂* + C₄H₁₂NSi*, -0.9 eV), though its fragments may rejoin. What that leaves can differ from the calculated gap. On SiO₂ the inhibitor's own barrier is rough, as its top is no saddle. On SiO₂ heat removes a better-held molecule of the layer in very roughly 10^1 s (C₃H₉OSi* + H* → C₃H₁₀OSi, +2.2 eV), but that uses up the acidic H, and so only thins it. What that leaves can differ from the calculated gap. On SiO₂ one more molecule would still lower the free energy, by about 0.5 eV. On SiO₂ our full layer is denser than most measured trimethylsilyl layers on silica, so a real one may block far less.", "without the inhibitor": "By r²SCAN+rVV10, on Ta(110) the precursor binds by 3.3 eV and stays, and is assumed to be taken up at every collision, which is an upper limit, as any barrier on its way in is left out. On SiO₂ the precursor is taken up by reacting (O–H* + HfCl₄ → O–HfCl₃* + HCl), at about 10^4 s⁻¹. Its calculated uptake is within tenfold on the two by all 3 methods. It's over 1 s⁻¹ on both by all 3 methods."}}, "run_times": {"about": "Measured hours of all the calculations that this pair draws on, most of which other records share. A card is a GPU.", "programs": ["dft", "dft", "PET-MAD-S 1.6.0", "dft-python", "simple-dftd3 1.7"], "r²SCAN+rVV10": {"core_hours": 1874.48}, "rev-vdW-DF2": {"core_hours": 181.53}, "optB88-vdW": {"core_hours": 244.9}, "HSE06-D3(BJ)": {"core_hours": 7.78, "card_hours": 0.2}, "ωB97M-V": {"core_hours": 23.59, "card_hours": 0.39}, "searches, and other runs": {"core_hours": 438.02, "card_hours": 0.19}}}